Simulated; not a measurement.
{"formula": "BaLaBiO4", "space_group": "Imma", "property": "phonon spectrum", "method": {"name": "harmonic phonons by finite displacements in r²SCAN", "program": "Our DFT code for the forces and phonopy 4.13 for the dynamical matrices, with our own scripts for the force constants, their interpolation and the sums", "known_error": "In our tests of r²SCAN, 11 of 136 crystals with a measured structure had an imaginary mode, and in 7 crystals whose lowest mode was at 20i to 73i cm⁻¹, VASP's lay within 9 cm⁻¹ of it. Those tests had phonopy's usual interpolation, and not this one, which hasn't been tested against measurement. It's least sure for the softest sound waves, which it can make too stiff or too soft, above all in layers, chains or molecules."}, "notes": ["The force constants are from frozen waves at 5 distinct wavevectors, on a superlattice that is at least 14 Å across.", "The LO–TO splitting is from Born charges and ε∞ found by perturbation theory in our DFT code with r²SCAN.", "The zone's boundary is listed only where a wave doubles the cell.", "A negative frequency is an imaginary one.", "Wavevectors q are in the reciprocal axes of the conventional cell.", "The vibrations are calculated without spin–orbit coupling, which can shift them with such heavy atoms.", "The remaining notes are on the crystal's structure and ground state.", "With spin–orbit coupling a gap in r²SCAN is usually too narrow, so it needn't be nearer the real one than the gap without."], "caution": "Some of these results are doubtful; see the notes after them.", "structure": {"cell": {"a": 7.265, "b": 7.474, "c": 10.318}, "sites": [["Ba", "4e", 0, 0.25, 0.6239], ["La", "4a", 0, 0, 0], ["Bi", "4c", 0.25, 0.25, 0.25], ["O", "8h", 0, 0.035, 0.2354], ["O", "8i", 0.2142, 0.25, 0.018]], "relaxed_in": "r²SCAN", "starting_structure": "a calculated one from the Alexandria database"}, "values": {"has_imaginary_modes": true, "most_imaginary_frequency_cm-1": -180, "most_imaginary_at": "q = (0, 1/2, 1/2)", "highest_frequency_cm-1": 495, "optical_frequencies_at_gamma_cm-1": [-178, -154, -74, 52, 60, 62, 66, 87, 88, 90, 98, 99, 100, 107, 135, 158, 172, 177, 180, 197, 226, 238, 261, 263, 265, 270, 286, 287, 324, 326, 326, 331, 332, 337, 411, 415, 431, 459, 495], "frequencies_at_zone_boundary_cm-1": {"q = (0, 1/2, 1/2)": [-180, -153, -32, 25, 39, 54, 61, 61, 64, 74, 82, 87, 107, 114, 120, 135, 137, 141, 146, 162, 174, 177, 192, 234, 248, 252, 268, 270, 277, 277, 315, 319, 336, 337, 340, 341, 406, 432, 433, 460, 464, 485], "q = (0, 0, 1)": [-168, -162, 18, 55, 60, 60, 71, 81, 86, 92, 103, 107, 108, 109, 130, 132, 132, 133, 146, 151, 156, 202, 220, 222, 254, 256, 266, 275, 278, 279, 281, 329, 335, 337, 337, 351, 403, 439, 443, 452, 453, 474], "q = (1/2, 0, 1/2)": [-93, -57, 8, 38, 40, 46, 61, 65, 69, 69, 83, 86, 92, 101, 122, 122, 123, 124, 129, 158, 164, 187, 214, 232, 256, 269, 269, 271, 272, 273, 277, 329, 333, 334, 339, 351, 415, 420, 423, 454, 467, 485], "q = (1/2, 1/2, 0)": [-90, -90, 49, 49, 57, 57, 67, 67, 81, 81, 95, 95, 103, 103, 132, 132, 134, 134, 150, 150, 173, 173, 184, 184, 260, 260, 265, 265, 275, 275, 320, 320, 332, 332, 345, 345, 418, 418, 442, 442, 470, 470]}, "dispersion_cm-1": {"(ζ, 0, 0)": {"ζ = 0": [-178, -82, 0, 0, 0, 52, 60, 62, 66, 79, 87, 90, 98, 99, 100, 107, 135, 158, 172, 176, 177, 197, 214, 227, 238, 261, 263, 265, 270, 286, 287, 324, 326, 326, 331, 337, 411, 415, 431, 459, 475, 495], "ζ = 1/2*": [-70, -38, 40, 48, 59, 66, 68, 69, 73, 83, 86, 87, 88, 103, 106, 115, 121, 141, 155, 156, 160, 175, 213, 239, 246, 249, 269, 272, 273, 273, 277, 329, 333, 334, 335, 351, 419, 421, 426, 456, 462, 481], "ζ = 1": [-168, -162, 18, 55, 60, 60, 71, 81, 86, 92, 103, 107, 108, 109, 130, 132, 132, 133, 146, 151, 156, 202, 220, 222, 254, 256, 266, 275, 278, 279, 281, 329, 335, 337, 337, 351, 403, 439, 443, 452, 453, 474]}, "(0, ζ, 0)": {"ζ = 0": [-178, -154, -74, 0, 0, 0, 52, 60, 62, 66, 87, 88, 90, 98, 99, 100, 107, 135, 172, 173, 180, 187, 197, 227, 261, 263, 265, 270, 286, 287, 300, 326, 326, 331, 332, 337, 411, 415, 431, 459, 477, 495], "ζ = 1/2*": [-173, -147, -42, 49, 49, 66, 68, 68, 69, 79, 88, 89, 102, 102, 106, 134, 136, 160, 162, 164, 169, 178, 195, 210, 248, 253, 259, 272, 276, 280, 318, 319, 328, 337, 338, 341, 408, 432, 434, 463, 464, 480], "ζ = 1": [-168, -162, 18, 55, 60, 60, 71, 81, 86, 92, 103, 107, 108, 109, 130, 132, 132, 133, 146, 151, 156, 202, 220, 222, 254, 256, 266, 275, 278, 279, 281, 329, 335, 337, 337, 351, 403, 439, 443, 452, 453, 474]}, "(0, 0, ζ)": {"ζ = 0": [-178, -154, -74, 0, 0, 0, 60, 62, 66, 84, 88, 88, 90, 99, 100, 107, 135, 158, 167, 177, 180, 189, 226, 238, 249, 261, 263, 265, 270, 286, 287, 324, 326, 331, 332, 337, 411, 415, 431, 459, 477, 495], "ζ = 1/2*": [-172, -152, -15, 38, 41, 60, 67, 68, 79, 81, 86, 90, 101, 101, 103, 118, 129, 157, 157, 170, 172, 196, 213, 235, 255, 255, 258, 262, 278, 281, 284, 326, 330, 333, 339, 343, 407, 420, 443, 457, 468, 486], "ζ = 1": [-168, -162, 18, 55, 60, 60, 71, 81, 86, 92, 103, 107, 108, 109, 130, 132, 132, 133, 146, 151, 156, 202, 220, 222, 254, 256, 266, 275, 278, 279, 281, 329, 335, 337, 337, 351, 403, 439, 443, 452, 453, 474]}}, "density_of_states": {"bin_width_cm-1": 25, "percent_of_modes": [1, 4, 10, 10, 7, 6, 7, 3, 2, 2, 9, 5, 2, 10, 0, 0, 4, 3, 5, 2], "percent_imaginary": 5.5}, "mean_frequency_cm-1": null, "zero_point_energy_meV_per_atom": null, "vibrational_entropy_J_per_K_mol_atoms": null, "isochoric_heat_capacity_J_per_K_mol_atoms": null}, "ground_state": {"method": "r²SCAN", "program": "our DFT code", "energy_above_hull_meV_per_atom": 111, "magnetic_order": "none"}, "notes_on_the_results": {"notes": ["For the interpolation, each force constant, apart from the dipoles' part, which is summed by Ewald's method, is shared among its pair's periodic images, with weights that fall as the seventh power of their distance, and the shares are then adjusted to meet Born and Huang's conditions of rotational invariance and zero stress. That leaves the modes at the superlattice's own wavevectors as they were calculated.", "There are imaginary modes at 5 of the 5 wavevectors that were calculated. The lowest calculated mode is 180i cm⁻¹ at q = (0, 1/2, 1/2). It has 85% of its kinetic energy on O and 13% on Bi, and moves the atoms mostly along a. O moves furthest. So the crystal would distort at 0 K, unless zero-point motion prevents it. Heat can make such a structure stable, which harmonic phonons can't show.", "The optical frequencies at Γ are without the shift of the longitudinal modes, which takes none above the highest.", "The sums over the modes don't count as values, since they need every mode to be real. With every imaginary mode, which is 5.5% of all, taken as a real one of the same size, the sums over the zone give a mean frequency of 212 cm⁻¹, a zero-point energy of 39.4 meV per atom, and at 298 K an entropy of 31.9 and a heat capacity of 22.3 J/(K·mol of atoms). The lowest gap in the spectrum runs from 351 to 403 cm⁻¹.", "The dispersion's lines are in the reciprocal axes of the conventional cell, and run from Γ up to the wave that doubles the primitive cell. A point with * is interpolated, which is least sure for the lowest branches, and can make a real mode imaginary, or an imaginary one real. At ζ = 0 the longitudinal modes have their shift for that direction.", "The remaining notes are on the crystal's structure and ground state.", "Without spin–orbit coupling, a wide gap in r²SCAN of an oxide of Bi is typically within about 10% of the measured edge of absorption."]}, "run_times": {"this_property": ["Our DFT code, r²SCAN single point, 19 runs (14 atoms, 4×4×4 k-mesh): 16 to 34 s each on 4 vCPUs (AMD EPYC), summing to 9.5 min.", "Our DFT code, r²SCAN single point, 46 runs (28 atoms, 32 k-points): 17 to 24 s each on 16 vCPUs (AMD EPYC), summing to 15 min.", "Our DFT code, r²SCAN DFPT permittivity and Born charges with their ground state (14 atoms, 72 k-points, further k-points of its own for the field's response): 18 s on 16 vCPUs (AMD EPYC).", "phonopy, phonon spectrum and thermal properties from given force constants (14 atoms): 9 s on 4 vCPUs (Intel Xeon).", "phonopy, phonon spectrum and thermal properties from given force constants (14 atoms): 27 s on 1 vCPU (Intel Xeon).", "phonopy, phonon density of states from given force constants (14 atoms): 9 s on 1 vCPU (Intel Xeon).", "phonopy, phonon dispersion from given force constants (14 atoms): 1 s on 1 vCPU (Intel Xeon).", "Together these used 4.7 vCPU-hours."]}}